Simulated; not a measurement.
{"formula": "C6H16Ag2Cl4N2", "space_group": "P2_1/c", "property": "surface energy and band edges", "of": {"face": "(1 0 0)", "termination": "Ag, with Cl at 0.22 Å beneath it as cut"}, "method": {"name": "r²SCAN+rVV10 on a slab, with HSE06 for the band edges that are marked so", "program": "dft", "known_error": "In our tests on ten faces, ionisation energies were on average 0.4 eV off in HSE06 and 0.8 in r²SCAN, and up to 1.1 and 1.7 too low (MgO), and seven faces' affinities 0.3 and 0.4 eV off on average, and up to 0.9 and 1.2; the surface energy is untested."}, "notes": ["Layers, chains or molecules can stay where the learned potential left them, with forces under the limit, so the outer atoms' moves are unsure.", "The cut breaks 8.4 Ag–Cl (2.61 Å) bonds per nm², besides 2.1 Ag–Ag (2.95 Å) contacts, for the two new faces together.", "The slab is bare and stoichiometric. A learned potential (PET-OMat) chose its cut and starting positions, from which r²SCAN+rVV10 relaxed it, with its middle held. A reconstruction may have been missed.", "The remaining notes are on the crystal's structure and ground state.", "r²SCAN+rVV10 puts Cu's and Ag's filled d levels too high, so such a compound's gap is typically 0.6 to 1.1 eV too narrow, and can close."], "structure": {"cell": {"a": 7.626, "b": 7.679, "c": 12.455, "beta": 119.13}, "sites": [["Ag", "4e", 0.0181, 0.0416, 0.3902], ["C", "4e", 0.2584, 0.0682, 0.1151], ["C", "4e", 0.4175, 0.0068, 0.0847], ["C", "4e", 0.4661, 0.6573, 0.4283], ["N", "4e", 0.3198, 0.5947, 0.4666], ["H", "4e", 0.1504, 0.1535, 0.0427], ["H", "4e", 0.1798, 0.5422, 0.6275], ["H", "4e", 0.21, 0.5184, 0.3977], ["H", "4e", 0.2542, 0.7035, 0.4812], ["H", "4e", 0.3278, 0.1415, 0.2007], ["H", "4e", 0.3822, 0.7241, 0.3405], ["H", "4e", 0.4351, 0.2509, 0.0026], ["H", "4e", 0.4795, 0.0843, 0.8455], ["Cl", "4e", 0.0516, 0.1971, 0.7751], ["Cl", "4e", 0.3112, 0.5619, 0.0946]], "relaxed_in": "r²SCAN+rVV10", "starting_structure": "a measured one from the Crystallography Open Database", "slab": {"atoms": 180, "thickness_A": 20.0, "surface_cell": {"a": 7.68, "b": 12.46, "gamma": 90.0}}}, "values": {"surface_energy_J_per_m2": 0.32, "ionisation_energy_eV": 6.69, "electron_affinity_eV": 3.28, "ionisation_energy_hse06_eV": 7.38, "electron_affinity_hse06_eV": 2.91, "gap_at_face_eV": 3.41, "tensile_surface_stress_averaged_over_directions_N_per_m": 0.0, "outer_atoms_move_out_from_slab_middle_A": {"Ag": -0.68}}, "ground_state": {"method": "r²SCAN+rVV10", "program": "dft", "energy_above_hull_meV_per_atom": 81, "magnetic_order": "none"}, "notes_on_the_results": {"notes": ["The remaining notes are on the crystal's structure and ground state.", "Its volume ends 5% smaller than in the measured structure from which it began. The calculation leaves out thermal and zero-point expansion."]}, "run_times": {"this_property": ["The learned potential PET-OMat, first guess at the structure, which DFT may not use (60 atoms): 29 s on 4 vCPUs (AMD EPYC).", "The learned potential PET-OMat, screening and relaxations of candidate slabs, 4 runs: from 5.7 min (at most 128 atoms, 1 face) to 17 min (at most 128 atoms, 6 faces) on 16 vCPUs, summing to 46 min.", "r²SCAN+rVV10 relaxation in a fixed cell, 6 runs (cell with vacuum): from 37 s (120 atoms, 6 k-points, 7 steps) to 1.8 min (180 atoms, 6 k-points, 7 steps) on 16 vCPUs, summing to 8.3 min.", "r²SCAN+rVV10 single point, 12 runs: from 7 s (60 atoms, 3×3×3 k-mesh) to 64 s (120 atoms, 6 k-points, cell with vacuum) on 16 vCPUs, summing to 4.4 min.", "r²SCAN+rVV10 single point with band energies, 5 runs: from 6 s (60 atoms, 12 k-points, bands at 1 k-point) to 1.7 min (180 atoms, 6 k-points, bands at 14 k-points, cell with vacuum) on 16 vCPUs, summing to 4.0 min.", "HSE06 single point with band energies (60 atoms, 12 k-points, bands at 1 k-point): 18 s on 16 vCPUs (AMD EPYC).", "HSE06 single point, 3 runs (cell with vacuum): from 46 s to 49 s (both of those: 120 atoms, 2 k-points) on 16 vCPUs, summing to 2.4 min.", "Together these used 18 vCPU-hours.", "These runs were for 3 cuts of its faces together."]}}